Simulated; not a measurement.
{"formula": "TiBr2", "space_group": "P-3m1", "property": "relaxed structure and ground state", "method": {"name": "BLYP", "program": "dft", "in_general": "The crystal is relaxed with density functional theory in a plane-wave PAW code, using BLYP, a GGA functional, with spin. DFT starts from a learned potential's guess (PET-MAD or PET-OMat) where that lies near the starting structure, and from the starting structure too where the guess goes far. A few collinear magnetic orders are tried wherever a moment survives, and the relaxation keeps the starting symmetry unless such an order lowers it. All this is at 0 K, for perfectly ordered crystals, without zero-point energy, spin–orbit coupling, a Hubbard U or long-range dispersion forces."}, "caution": "Some of these results are doubtful; see the notes after them.", "structure": {"cell": {"a": 3.914, "c": 12.343}, "sites": [["Ti", "1a", 0, 0, 0], ["Br", "2d", "1/3", "2/3", 0.1252]], "relaxed_in": "BLYP", "starting_structure": "a calculated one from the Materials Project", "before_relaxation": {"space_group": "P-3m1", "cell": {"a": 3.881, "c": 6.424}, "sites": [["Ti", "1a", 0, 0, 0], ["Br", "2d", "1/3", "2/3", 0.2349]]}}, "values": {"volume_Å3_per_atom": 54.59, "density_g_per_cm3": 2.11, "formation_energy_eV_per_atom": -1.143, "band_gap_eV": 0.35, "least_direct_gap_eV": 0.43, "magnetic_order": "antiferromagnetic", "net_spin_moment_μB_per_formula_unit": 0.0, "largest_atomic_spin_moment_μB": 1.49}, "notes_on_the_results": {"notes": ["Relaxed TiBr₂: space group P-3m1, 3 atoms in the primitive cell, 54.59 Å³ per atom, 2.11 g/cm³", "Neighbours: Ti has 6 Br at 2.74 Å [TiBr₆ octahedron]. Br has 3 Ti at 2.74 Å. The shortest Ti–Ti distance is 3.91 Å.", "The strongest bonds, judged by their lengths, form layers.", "DFT ends in this structure both from the starting structure and from a learned potential's guess.", "Formation energy: −1.143 eV per atom, from hcp Ti (space group P6_3/mmc) and solid Br₂ (space group Cmce).", "Magnetism: undecided, since the states that were compared may fill their orbitals differently. The results here are for the one that ends lowest, which is antiferromagnetic, with no net moment. Spins are opposed in 2/3 of the Ti–Ti pairs at 3.91 Å. The spins form alternating (011) layers, 3.3 Å apart. The moments within atomic spheres, whose radii are about 0.4 of each atom's shortest bond and so grow with it, are Ti ±1.49 μB.", "This is the lowest state found from 16 collinear starts. On one structure close to the final one, rougher runs with fewer k-points give the states these energies in meV per Ti, by the share of Ti–Ti pairs that are opposed: 2/3 at 3.91 Å and none at 12.34 Å, −45; this order (2/3 at 3.91 Å and all at 12.34 Å), −45; none at 3.91 Å and all at 12.34 Å, 0.0; parallel, 0. With each relaxed and with the full k-points, this state lies 43 meV per Ti below parallel spins. In the list, the states at 0.0 and 0 are metals.", "This order drops a symmetry axis through the Ti ions, whose partly filled d level can then take a filling of its orbitals that parallel spins may have missed. So its difference from parallel spins may not be a coupling of the spins and isn't counted as one, and the order is in doubt.", "This order strains the crystal by up to 0.4%, which is averaged out in the structure above. Before that averaging, Ti has 6 Br (4 at 2.73 and 2 at 2.76 Å).", "Band gap (BLYP): 0.35 eV, indirect. The least direct gap is 0.43 eV. That is in the zone of the magnetic cell, which is twice as large as the crystal's primitive cell and folds its bands."], "on_the_method": {"caveats": ["This order drops a symmetry axis through the Ti ions, whose partly filled d level can then take a filling of its orbitals that parallel spins may have missed. So its difference from parallel spins may not be a coupling of the spins and isn't counted as one, and the order is in doubt.", "Its layers, chains or molecules are all but unbound in this functional, so its volume probably depends on where the relaxation stopped."]}}, "run_times": {"this_calculation": ["BLYP single point, 18 runs: from 2 s (3 atoms, 144 k-points, light settings) to 9 s (6 atoms, 72 k-points, spin-polarised, light settings) on 4 vCPUs, summing to 84 s.", "BLYP single point, 3 runs (12 atoms, 64 k-points, spin-polarised, light settings): from 4 s (cell with vacuum) to 9 s on 16 vCPUs, summing to 19 s.", "BLYP relaxation, unconverged (3 atoms, 576 k-points, spin-polarised, 30 steps): 52 s on 4 vCPUs (AMD EPYC).", "BLYP relaxation, 6 runs (spin-polarised): from 4 s (3 atoms, 144 k-points, 2 steps) to 35 s (3 atoms, 400 k-points, 21 steps) on 4 vCPUs, summing to 87 s.", "BLYP relaxation, 5 runs (spin-polarised): from 8 s (6 atoms, 112 k-points, cell with vacuum, 2 steps) to 30 s (6 atoms, 64 k-points, 14 steps) on 16 vCPUs, summing to 85 s.", "BLYP single point with band energies (6 atoms, 120 k-points, bands at 147 k-points, spin-polarised, cell with vacuum): 16 s on 16 vCPUs (AMD EPYC).", "BLYP single point with band energies (6 atoms, 120 k-points, bands at 35 k-points, spin-polarised, cell with vacuum): 12 s on 4 vCPUs (AMD EPYC).", "Together these used 48 vCPU-minutes."]}}